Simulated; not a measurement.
{"formula": "YMnF5", "space_group": "C2/c", "property": "band gap", "method": {"name": "HSE06, without phonons or spin–orbit coupling", "program": "dft", "known_error": "We have no test on such salts of divalent manganese, and in our tests on ten ionic halides without moments, to which it gave 4 to 6 eV, HSE06 was 1.1 to 2.6 eV narrower than the measured band gap."}, "notes": ["Excitations within a partly filled d shell can absorb light far below this gap.", "Coordinates of k are in the reciprocal axes of the conventional cell.", "The remaining notes are on the crystal's structure and ground state.", "r²SCAN+U can choose the wrong magnetic order, or give one to a crystal that really has none."], "values": {"band_gap_eV": 5.51, "gap_type": "indirect", "valence_top_at": "zone-boundary point k = (0.5, 0.5, −0.5)", "conduction_bottom_at": "Γ", "least_direct_gap_eV": 5.57, "least_direct_gap_at": "Γ", "sizes_of_the_largest_moments_within_atomic_spheres_μB": {"Mn": 4.22}}, "structure": {"cell": {"a": 9.132, "b": 6.852, "c": 7.591, "beta": 113.96}, "sites": [["Y", "4e", 0, 0.4493, 0.25], ["Mn", "4a", 0, 0, 0], ["F", "4e", 0, 0.1238, 0.25], ["F", "8f", 0.009, 0.3187, 0.963], ["F", "8f", 0.245, 0.0287, 0.6288]], "relaxed_in": "r²SCAN+U (U = 1.7 eV on Mn)", "starting_structure": "a calculated one from the Alexandria database"}, "ground_state": {"method": "r²SCAN+U", "program": "dft", "energy_above_hull_meV_per_atom": 70, "band_gap_eV": 4.38, "magnetic_order": "antiferromagnetic"}, "run_times": {"this_property": ["HSE06 single point with band energies (14 atoms, 30 k-points, bands at 5 k-points, spin-polarised): 37 s on 16 vCPUs (AMD EPYC)."]}}